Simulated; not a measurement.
{"formula": "Ba2CoF6", "space_group": "Cmce", "property": "effective masses", "method": {"name": "r²SCAN+U without spin–orbit coupling or phonons, as the bare bands' conductivity masses, averaged over each edge's carriers at 300 K", "program": "The DFT code and BoltzTraP2 26.3.1"}, "notes": ["A carrier's mass is the harmonic mean over directions.", "The distance to the next band is the least at one k-point, among the states within 0.1 eV of the edge.", "The masses are averaged over magnetic domains.", "A density-of-states mass is that of one band with both spins which would hold as many carriers.", "The moments are held in their order, which a real crystal may have lost at 300 K. Another order, even of nearly the same energy, can halve or double a heavy mass.", "Values are capped at 50 mₑ. A heavier mass is only rough, and the interpolation's noise can make it far too light.", "These masses can depend strongly on the U, and with the same U two codes differed by a quarter in one of our tests. Real carriers in such a crystal may hop as small polarons, which are left out.", "Coordinates of k are in the reciprocal axes of the conventional cell.", "The remaining notes are on the crystal's structure and ground state.", "In our tests on five chlorides and bromides, the gap in r²SCAN with a U was up to 1.5 eV too narrow. We have tested no fluoride, whose gap may be several eV too narrow.", "r²SCAN+U can choose the wrong magnetic order, or give one to a crystal that really has none."], "caution": "Some of these results are doubtful; see the notes after them.", "structure": {"cell": {"a": 7.881, "b": 10.334, "c": 7.412}, "sites": [["Ba", "8f", 0, 0.1756, 0.3911], ["Co", "4a", 0, 0, 0], ["F", "8f", 0, 0.0779, 0.7359], ["F", "16g", 0.1676, 0.1385, 0.0756]], "relaxed_in": "r²SCAN+U (U = 2.3 eV on Co)", "starting_structure": "a calculated one from the Alexandria database"}, "values": {"electron_mass_mₑ": "over 50", "electron_masses_by_direction_mₑ": {"along c": "over 50", "along a": "over 50", "along b": "over 50"}, "electron_density_of_states_mass_mₑ": 25, "effective_density_of_conduction_states_at_300_K_per_cm3": 3.1e+21, "conduction_bottom_at": "Γ", "distance_to_the_next_conduction_band_of_its_spin_eV": 0.0, "distance_to_the_conduction_bottom_of_the_other_spin_eV": 1.05, "hole_mass_mₑ": "over 50", "hole_masses_by_direction_mₑ": {"along c": 38, "along a": "over 50", "along b": "over 50"}, "hole_density_of_states_mass_mₑ": 22, "effective_density_of_valence_states_at_300_K_per_cm3": 2.7e+21, "valence_top_at": "zone-boundary point k = (0.5, 0.5, 0)", "distance_to_the_next_valence_band_of_its_spin_eV": 0.0, "distance_to_the_valence_top_of_the_other_spin_eV": 0.59}, "ground_state": {"method": "r²SCAN+U", "program": "dft", "energy_above_hull_meV_per_atom": 30, "magnetic_order": "ferromagnetic", "kind_of_order_is_decided_in_this_method": false}, "notes_on_the_results": {"notes": ["Electrons, whose edge lies at Γ: 360 mₑ along c, 430 along a and 650 along b, with a harmonic mean of 450. Their density-of-states mass, that of one band with both spins which would hold as many carriers as all their valleys do, is 24.7 mₑ. At the edge's own wavevector, the next band of its spin lies 0.02 eV higher. Among the states within 0.1 eV of the edge, that vertical distance falls to zero. The other spin's edge lies about 1.05 eV higher.", "Holes, whose edge lies at the zone-boundary point k = (0.5, 0.5, 0): 37.8 mₑ along c, 290 along a and 370 along b, with a harmonic mean of 92. Their density-of-states mass, that of one band with both spins which would hold as many carriers as all their valleys do, is 22.5 mₑ. At the edge's own wavevector, the next band of its spin lies 0.02 eV lower. Among the states within 0.1 eV of the edge, that vertical distance falls to zero. The other spin's edge lies about 0.59 eV lower.", "The remaining notes are on the crystal's structure and ground state.", "Another structure of this formula, one built by analogy with a form of Ba₂CuF₆, in space group Cmce too but with its atoms arranged differently, lies 28 meV per atom below the crystal.", "Another structure of this formula, one from the Materials Project in space group I4/mmm, lies 23 meV per atom below the crystal.", "The magnetic order is undecided, since the lowest states are too close to rank with confidence."], "on_the_method": {"known_error": "We have no test on magnets or on bands as narrow as its electrons' and holes', whose masses depend strongly on the functional and the U, and whose real carriers often hop as small polarons."}}, "run_times": {"this_property": ["r²SCAN+U single point with band energies, 4 runs (18 atoms, 128 k-points, spin-polarised): from 25 s (bands at 40 k-points) to 59 s (bands at 320 k-points) on 16 vCPUs (AMD EPYC), summing to 2.8 min.", "BoltzTraP2, band interpolation and Boltzmann transport (18 atoms, 6 bands, 60 irreducible k-points): 4 s on 4 vCPUs (AMD EPYC).", "Together these used 45 vCPU-minutes."]}}